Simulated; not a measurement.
{"formula": "C8H7CdFO6", "space_group": "P-1", "property": "refractive index and optical absorption", "method": {"name": "r²SCAN+rVV10 by independent particles, moved to HSE06's gap, without excitons, local fields, phonons or spin–orbit coupling", "program": "dft", "known_error": "In our tests on 54 crystals with direct gaps over 1.2 eV, it missed the refractive index measured below the gap by 3% on average, while Abbe numbers were about a quarter too high, and absorption near the edge was often only half the measured."}, "notes": ["Local fields would lower the index and the absorption most for light polarised perpendicular to its layers. In our tests on four layered semiconductors, that index less the one within the layers was 0.2 to 0.6 too high, so a large birefringence may be half the real one, and a small one many times too small or of the wrong sign.", "Coordinates of k are in the reciprocal axes of the conventional cell.", "The remaining notes are on the crystal's structure and ground state.", "The gap in r²SCAN+rVV10 is typically 20 to 30% too narrow, by our tests."], "structure": {"cell": {"a": 6.788, "b": 7.224, "c": 10.756, "alpha": 103.43, "beta": 94.27, "gamma": 115.89}, "sites": [["Cd", "2i", 0.2407, 0.1957, 0.4473], ["H", "2i", 0.0242, 0.7642, 0.3223], ["H", "2i", 0.1126, 0.3477, 0.2482], ["H", "2i", 0.1713, 0.6873, 0.0691], ["H", "2i", 0.2024, 0.4858, 0.8573], ["H", "2i", 0.2188, 0.0581, 0.1008], ["H", "2i", 0.2698, 0.8425, 0.299], ["H", "2i", 0.3583, 0.5192, 0.306], ["C", "2i", 0.2004, 0.7578, 0.9895], ["C", "2i", 0.2161, 0.6442, 0.8706], ["C", "2i", 0.2272, 0.9648, 0.0086], ["C", "2i", 0.2584, 0.7362, 0.7684], ["C", "2i", 0.2702, 0.0537, 0.9065], ["C", "2i", 0.2857, 0.9453, 0.7859], ["C", "2i", 0.2908, 0.616, 0.6448], ["C", "2i", 0.3221, 0.0534, 0.6799], ["O", "2i", 0.1568, 0.9831, 0.5878], ["O", "2i", 0.1432, 0.8747, 0.2945], ["O", "2i", 0.2025, 0.4128, 0.6194], ["O", "2i", 0.2554, 0.3647, 0.2863], ["O", "2i", 0.4053, 0.721, 0.5754], ["O", "2i", 0.5077, 0.2105, 0.6902], ["F", "2i", 0.2974, 0.2546, 0.9249]], "relaxed_in": "r²SCAN+rVV10", "starting_structure": "a measured one from the Crystallography Open Database"}, "values": {"refractive_index_at_long_wavelengths": 1.73, "electronic_permittivity": 2.99, "refractive_index_at_589_nm": 1.77, "refractive_index_at_589_nm_by_polarisation": {"at 22° from a": 1.61, "at 37° from b": 1.83, "at 27° from c": 1.86}, "birefringence_at_long_wavelengths": 0.223, "birefringence_at_589_nm": 0.253, "abbe_number": 26, "onset_of_direct_absorption_at_1_per_μm_eV": 4.68, "onset_above_band_gap_eV": 0.06, "onset_of_direct_absorption_at_10_per_μm_eV": 4.7, "direct_absorption_at_589_nm_per_μm": 0, "efficiency_of_an_ideal_solar_cell_0.5_μm_thick_by_direct_absorption_percent": 0.0}, "ground_state": {"method": "r²SCAN+rVV10", "program": "dft", "energy_above_hull_meV_per_atom": 173, "magnetic_order": "none"}, "notes_on_the_results": {"notes": ["Every transition is moved up by 0.88 eV, which makes the least direct gap 4.68 eV, as in HSE06. The band gap in HSE06 is 4.63 eV, and without phonons nothing is absorbed between the two.", "The transition across r²SCAN+rVV10's least direct gap, at a point near k = (0.03, 0.13, −0.19), is weak: its Kane energy 2|p|²/m is 0.06 eV, as a mean over polarisations. The first transition at that point whose mean Kane energy is 1 eV or more lies 0.30 eV higher. But absorption is strong just above that gap, so the transition across the least direct gap doesn't describe the edge.", "Some polarisation reaches 1 per μm at 4.68 eV, and at 4.97 eV all of them do, a spread of 0.29 eV. The first polarisation lies at 30° from c and the last at 35° from a, 88° apart.", "Up to 12 eV, the mean ε₂, smoothed, has 5 peaks, of which the lowest in energy and the most prominent are 3.2 at 5.0 eV, 3.1 at 6.0 eV, 2.4 at 7.9 eV and 1.7 at 11.2 eV.", "The onsets share the error of HSE06's gap. In our tests on crystals other than halides to which it gave 4 to 6 eV, HSE06 missed 14 measured band gaps by 0.4 eV on average, nearly always too narrow, and 28 edges of absorption by as much, either way."]}, "run_times": {"this_property": ["HSE06 single point with band energies (46 atoms, 18 k-points, bands at 7 k-points): 50 s on 16 vCPUs (AMD EPYC).", "r²SCAN+rVV10 single point with independent-particle optics, 2 runs (46 atoms, 48 k-points): 34 s (1 k-point for the optics, 70 empty bands) and 7.5 min (111 empty bands) on 16 vCPUs (AMD EPYC).", "Together these used 2.4 vCPU-hours."]}}